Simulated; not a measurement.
{"formula": "Sr2MgPaS5", "space_group": "Cmc2_1", "property": "refractive index and optical absorption", "method": {"name": "r²SCAN by independent particles, moved to HSE06's gap, without excitons, local fields, phonons or spin–orbit coupling", "program": "dft", "known_error": "We have no test on magnets, and in our tests on 54 other crystals with direct gaps over 1.2 eV, it missed the refractive index measured below the gap by 3% on average."}, "notes": ["Spin–orbit coupling, which is left out, splits a partly filled f shell, and may change the gap and this spectrum markedly.", "The onsets share the error of HSE06's gap. We have no test on such magnets, and in our tests on four magnetic dioxides of actinides HSE06 missed the measured gap by 0.3 eV on average.", "The remaining notes are on the crystal's structure and ground state.", "Few compounds of Pa have been made, so a missing competing phase is likelier than usual.", "A partly filled 5f shell has several states in r²SCAN, and a calculation can end in one that is up to 0.1 eV per atom above the lowest, with another gap and another ranking of the magnetic orders.", "r²SCAN puts the filled 5f levels of protactinium too high and the empty ones too low, so the real gap may be much wider than r²SCAN's.", "With spin–orbit coupling a gap in r²SCAN is usually too narrow, so it needn't be nearer the real one than the gap without.", "r²SCAN can choose the wrong magnetic order, or give one to a crystal that really has none."], "caution": "Some of these results are doubtful; see the notes after them.", "values": {"refractive_index_at_long_wavelengths": 2.21, "electronic_permittivity": 4.9, "refractive_index_at_589_nm": 2.29, "refractive_index_at_589_nm_by_polarisation": {"along a": 2.33, "along b": 2.31, "along c": 2.23}, "birefringence_at_long_wavelengths": 0.062, "birefringence_at_589_nm": 0.107, "abbe_number": null, "onset_of_direct_absorption_at_1_per_μm_eV": 1.95, "onset_above_band_gap_eV": 0.16, "onset_of_direct_absorption_at_10_per_μm_eV": 4.51, "direct_absorption_at_589_nm_per_μm": 0.69, "efficiency_of_an_ideal_solar_cell_0.5_μm_thick_by_direct_absorption_percent": 13.9}, "structure": {"cell": {"a": 4.123, "b": 17.15, "c": 12.639}, "sites": [["Sr", "4a", 0, 0.1029, 0], ["Sr", "4a", 0, 0.1256, 0.3856], ["Mg", "4a", 0, 0.4796, 0.224], ["Pa", "4a", 0, 0.2133, 0.6753], ["S", "4a", 0, 0.0572, 0.635], ["S", "4a", 0, 0.2813, 0.0294], ["S", "4a", 0, 0.3041, 0.3162], ["S", "4a", 0, 0.3713, 0.6853], ["S", "4a", 0, 0.4978, 0.9103]], "relaxed_in": "r²SCAN", "starting_structure": "a calculated one from the Alexandria database"}, "ground_state": {"method": "r²SCAN", "program": "dft", "energy_above_hull_meV_per_atom": 40, "magnetic_order": "antiferromagnetic"}, "notes_on_the_results": {"notes": ["Every transition is moved up by 1.22 eV, which makes the least direct gap 1.81 eV, as in HSE06. That is also its band gap, to within 0.02 eV.", "The transition across r²SCAN's least direct gap is forbidden or nearly so: its Kane energy 2|p|²/m is under 0.01 eV. The first transition at that point whose mean Kane energy is 1 eV or more lies 3.04 eV higher.", "Some polarisation reaches 1 per μm at 1.90 eV, and each has done so by 3.00 eV. But they don't all reach it at once until 4.04 eV. By axis, it is first reached at 2.99 eV along a, 1.90 eV along b and 1.93 eV along c.", "Up to 9 eV, the mean ε₂, smoothed by 0.1 eV, has peaks of 0.27 at 3.2 eV and 7.8 at 8.0 eV.", "Light of 589 nm lies above the direct gap, so the index there is the real part of a complex one, which we haven't tested and which can change fast with the wavelength. The mean index doesn't rise from 656 nm to 486, where it is 2.32 and 2.32, so it has no Abbe number.", "Sunlight (AM1.5G) offers 19.7 mA/cm² above the band gap of 1.80 eV, of which a film 500 nm thick on a mirror, with no reflection at its front, absorbs 10.2. With only the radiative loss of a perfect absorber with that gap, a film's efficiency would be 13.9%. That is as uncertain as the absorption near the edge.", "The shift exceeds the gap that it corrects, so the strength of the absorption near the edge is uncertain. Where that absorption is strong, the index is uncertain too, even at long wavelengths. In a magnet one shift for all transitions is crude, and those within an ion's own shell, which colour many such crystals, are missing. With Pa, spin–orbit coupling could lower the edge by anything from almost nothing to about 1.2 eV, and no value from this spectrum is corrected for that. If p, d or f levels of Pa form a band edge, spin–orbit coupling mixes them, which can brighten a weak or forbidden transition, though not one that parity forbids, and can shrink the spread between polarisations. r²SCAN misplaces the f levels of Pa, so the transitions from or to them are unreliable.", "The remaining notes are on the crystal's structure and ground state.", "The ground state's moments on protactinium are the spins alone, without the orbital moments that spin–orbit coupling brings. The real moments on protactinium, and their order, may be quite different, or they may vanish.", "The ground state's band edges weren't searched for again with spin–orbit coupling, so its gap with that may be too wide."]}, "run_times": {"this_property": ["HSE06 single point with band energies, 2 runs (36 atoms, 8 k-points, bands at 4 k-points, spin-polarised): 17 to 21 min each on 32 vCPUs (Intel Xeon).", "PBEsol+U single point, 2 runs (36 atoms, 4 k-points, spin-polarised): 38 s to 3.0 min each on 4 vCPUs (Intel Xeon).", "PBEsol+U single point (36 atoms, 4 k-points, spin-polarised): 3.1 min on 16 vCPUs (Intel Xeon).", "PBEsol+U search for the lowest filling of the orbitals (36 atoms, 4 k-points, spin-polarised, light settings): 12 min on 4 vCPUs (Intel Xeon).", "r²SCAN single point with independent-particle optics, 2 runs (36 atoms, 48 k-points, spin-polarised): 4.2 min (1 k-point for the optics, 141 empty bands) and 1.9 h (250 empty bands, k·p interpolation between the k-points) on 16 vCPUs (Intel Xeon).", "Together these used 54 vCPU-hours."]}}